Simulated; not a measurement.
{"series": "Permittivity and gap: Ruddlesden–Popper Srₙ₊₁ZrₙO₃ₙ₊₁, as a (001) film at 0% biaxial strain", "what_changes": "n", "about": "These values are gathered from the members' own records, and the series may have further members that aren't given here. A pair of members is compared in the methods that have both. The methods disagree on it if two put it in opposite orders, each by more than any stated margin, and it's otherwise too close to tell if one is within that margin. Signs are counted likewise. A percentage is null where the mean size is within the margin. Agreement between methods doesn't show that they're right.", "quantities": [{"quantity": "1000 over the static permittivity normal to the film", "methods_and_checks": ["DFT in VASP at 0 K, in small ordered cells, from structures that the learned potential PET-MAD proposed. Each functional has its own relaxations. A ferroelectric cell's permittivity is that of one frozen domain. So a dopant or strain that makes it more polar can lower it here, and yet raise it at room temperature, by bringing the Curie point nearer. No such permittivity has a check against measurements. Of the checks against measurements that bear on such cells, r²SCAN+rVV10 passed 2 and missed 1, as the members' records say."], "members": [{"member": "1", "r²SCAN+rVV10": 68.1, "PBEsol": 65.1, "LDA": 68.6}, {"member": "2", "note": "By formal charges, its ions' shifts give a polarisation in µC/cm² of 5.5 in r²SCAN+rVV10, 6.6 in PBEsol and 6.9 in the LDA.", "r²SCAN+rVV10": 55.0, "PBEsol": 52.2, "LDA": 55.0}, {"member": "3", "note": "Its own record lists a doubt.", "r²SCAN+rVV10": 47.6, "PBEsol": 44.9, "LDA": 48.1}, {"member": "∞, the perovskite", "r²SCAN+rVV10": 29.8, "PBEsol": 27.9, "LDA": 31.3}], "agreement": {"margin": 0.6, "all methods": {"on_each_member's_sign": {"agree": 4, "disagree": 0}, "on_each_pair's_order": {"agree": 6, "disagree": 0}}, "PBEsol against r²SCAN+rVV10": {"on_each_member's_sign": {"agree": 4, "disagree": 0}, "on_each_pair's_order": {"agree": 6, "disagree": 0}, "mean_difference": -2.6, "mean_absolute_difference_as_percent_of_the_mean_size": 5.2, "mean_absolute_difference_in_changes_between_members_as_percent_of_their_mean_size": 2.8}, "LDA against r²SCAN+rVV10": {"on_each_member's_sign": {"agree": 4, "disagree": 0}, "on_each_pair's_order": {"agree": 6, "disagree": 0}, "mean_difference": 0.625, "mean_absolute_difference_as_percent_of_the_mean_size": 1.2, "mean_absolute_difference_in_changes_between_members_as_percent_of_their_mean_size": 3.7}}}, {"quantity": "1000 over the mean static permittivity", "methods_and_checks": ["DFT in VASP at 0 K, in small ordered cells, from structures that the learned potential PET-MAD proposed. Each functional has its own relaxations. A ferroelectric cell's permittivity is that of one frozen domain. So a dopant or strain that makes it more polar can lower it here, and yet raise it at room temperature, by bringing the Curie point nearer. No such permittivity has a check against measurements. Of the checks against measurements that bear on such cells, r²SCAN+rVV10 passed 2 and missed 1, as the members' records say."], "members": [{"member": "1", "r²SCAN+rVV10": 46.2, "PBEsol": 42.9, "LDA": 46.5}, {"member": "2", "note": "By formal charges, its ions' shifts give a polarisation in µC/cm² of 5.5 in r²SCAN+rVV10, 6.6 in PBEsol and 6.9 in the LDA.", "r²SCAN+rVV10": 37.5, "PBEsol": 35.6, "LDA": 39.3}, {"member": "3", "note": "Its own record lists a doubt.", "r²SCAN+rVV10": 34.8, "PBEsol": 33.0, "LDA": 36.8}, {"member": "∞, the perovskite", "r²SCAN+rVV10": 28.9, "PBEsol": 26.7, "LDA": 29.9}], "agreement": {"margin": 0.5, "all methods": {"on_each_member's_sign": {"agree": 4, "disagree": 0}, "on_each_pair's_order": {"agree": 6, "disagree": 0}}, "PBEsol against r²SCAN+rVV10": {"on_each_member's_sign": {"agree": 4, "disagree": 0}, "on_each_pair's_order": {"agree": 6, "disagree": 0}, "mean_difference": -2.3, "mean_absolute_difference_as_percent_of_the_mean_size": 6.2, "mean_absolute_difference_in_changes_between_members_as_percent_of_their_mean_size": 8.8}, "LDA against r²SCAN+rVV10": {"on_each_member's_sign": {"agree": 4, "disagree": 0}, "on_each_pair's_order": {"agree": 6, "disagree": 0}, "mean_difference": 1.27, "mean_absolute_difference_as_percent_of_the_mean_size": 3.5, "mean_absolute_difference_in_changes_between_members_as_percent_of_their_mean_size": 10.8}}}, {"quantity": "the permittivity between fields of ±1 MV/cm normal to the film", "methods_and_checks": ["DFT in VASP at 0 K, in small ordered cells, from structures that the learned potential PET-MAD proposed. Each functional has its own relaxations. For such cells it has no check against measurements."], "members": [{"member": "1", "r²SCAN+rVV10": 14.9, "PBEsol": 15.4, "LDA": 14.6}, {"member": "2", "r²SCAN+rVV10": 18.2, "PBEsol": 19.1, "LDA": 18.2}, {"member": "3", "note": "Its own record lists a doubt.", "r²SCAN+rVV10": 21.0, "PBEsol": 22.3, "LDA": 20.8}, {"member": "∞, the perovskite", "r²SCAN+rVV10": 33.7, "PBEsol": 36.0, "LDA": 32.0}], "agreement": {"margin": 1.0, "all methods": {"on_each_member's_sign": {"agree": 4, "disagree": 0}, "on_each_pair's_order": {"agree": 6, "disagree": 0}}, "PBEsol against r²SCAN+rVV10": {"on_each_member's_sign": {"agree": 4, "disagree": 0}, "on_each_pair's_order": {"agree": 6, "disagree": 0}, "mean_difference": 1.25, "mean_absolute_difference_as_percent_of_the_mean_size": 5.7, "mean_absolute_difference_in_changes_between_members_as_percent_of_their_mean_size": 9.8}, "LDA against r²SCAN+rVV10": {"on_each_member's_sign": {"agree": 4, "disagree": 0}, "on_each_pair's_order": {"agree": 6, "disagree": 0}, "mean_difference": -0.55, "mean_absolute_difference_as_percent_of_the_mean_size": 2.5, "mean_absolute_difference_in_changes_between_members_as_percent_of_their_mean_size": 8.8}}}, {"quantity": "the gap, in eV", "methods_and_checks": ["DFT in VASP at 0 K, in small ordered cells, from structures that the learned potential PET-MAD proposed. Each functional has its own relaxations, but for the hybrids and any G₀W₀, which are on the r²SCAN+rVV10 structures. Of the checks against measurements that bear on such cells, HSE06 passed 1 and missed none, as the members' records say."], "members": [{"member": "1", "r²SCAN+rVV10": 3.9, "PBEsol": 3.31, "LDA": 3.29, "HSE06": 4.95, "dielectric-dependent hybrid": 5.59}, {"member": "2", "r²SCAN+rVV10": 4.34, "PBEsol": 3.78, "LDA": 3.8, "HSE06": 5.4, "dielectric-dependent hybrid": 5.96}, {"member": "3", "note": "Its own record lists a doubt.", "r²SCAN+rVV10": 4.3, "PBEsol": 3.75, "LDA": 3.79, "HSE06": 5.36, "dielectric-dependent hybrid": 5.88}, {"member": "∞, the perovskite", "r²SCAN+rVV10": 4.29, "PBEsol": 3.76, "LDA": 3.8, "HSE06": 5.35, "dielectric-dependent hybrid": 5.77}], "agreement": {"margin": 0.02, "all methods": {"on_each_member's_sign": {"agree": 4, "disagree": 0}, "on_each_pair's_order": {"agree": 3, "disagree": 0, "too_close_to_tell": 3}}, "PBEsol against r²SCAN+rVV10": {"on_each_member's_sign": {"agree": 4, "disagree": 0}, "on_each_pair's_order": {"agree": 4, "disagree": 0, "too_close_to_tell": 2}, "mean_difference": -0.557, "mean_absolute_difference_as_percent_of_the_mean_size": 13.3, "mean_absolute_difference_in_changes_between_members_as_percent_of_their_mean_size": 14.3}, "LDA against r²SCAN+rVV10": {"on_each_member's_sign": {"agree": 4, "disagree": 0}, "on_each_pair's_order": {"agree": 3, "disagree": 0, "too_close_to_tell": 3}, "mean_difference": -0.537, "mean_absolute_difference_as_percent_of_the_mean_size": 12.8, "mean_absolute_difference_in_changes_between_members_as_percent_of_their_mean_size": 29.3}, "HSE06 against r²SCAN+rVV10": {"on_each_member's_sign": {"agree": 4, "disagree": 0}, "on_each_pair's_order": {"agree": 5, "disagree": 0, "too_close_to_tell": 1}, "mean_difference": 1.06, "mean_absolute_difference_as_percent_of_the_mean_size": 25.1, "mean_absolute_difference_in_changes_between_members_as_percent_of_their_mean_size": 2.3}, "dielectric-dependent hybrid against r²SCAN+rVV10": {"on_each_member's_sign": {"agree": 4, "disagree": 0}, "on_each_pair's_order": {"agree": 5, "disagree": 0, "too_close_to_tell": 1}, "mean_difference": 1.59, "mean_absolute_difference_as_percent_of_the_mean_size": 37.8, "mean_absolute_difference_in_changes_between_members_as_percent_of_their_mean_size": 50.4}}}]}